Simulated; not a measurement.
{"formula": "Cs2CdSn3Se8", "space_group": "P2_12_12_1", "property": "the gap and the moments in a hybrid functional", "method": {"name": "a hybrid functional, starting from the crystal as relaxed in r²SCAN+rVV10", "program": "dft", "settings": {"hybrid": "r2SCAN0"}, "run_in": "r²SCAN0", "as_run": ["The DFT code calculated the crystal as relaxed in r²SCAN+rVV10, with no atom moved, in r²SCAN0, which has 25% exact exchange at every range, with the rest of exchange and correlation from r²SCAN."], "in_general": "Bands and any moments are made self-consistent in the hybrid from the ground state's magnetic order, with atoms held and without spin–orbit coupling. The less a crystal screens, the more exact exchange it needs. In our tests against 125 nonmagnetic solids' measured gaps, HSE06 was mostly nearer where PBE0 gave under 5 eV, which averaged 0.5 too wide. PBE0 was nearer above. Beyond 6.5 eV both fell short. The DFT code gives the levels and the moments, and our own scripts find the band edges among them."}, "notes": ["The DFT code calculated the crystal as relaxed in r²SCAN+rVV10, with no atom moved, in r²SCAN0, which has 25% exact exchange at every range, with the rest of exchange and correlation from r²SCAN."], "values": {"band_gap_by_r²SCAN0_in_eV": 2.88}, "structure": {"cell": {"a": 7.962, "b": 12.67, "c": 18.559}, "sites": [["Cs", "4a", 0.2442, 0.1844, 0.1565], ["Cs", "4a", 0.249, 0.8787, 0.0499], ["Cd", "4a", 0.0169, 0.9978, 0.3461], ["Sn", "4a", 0.0077, 0.479, 0.6535], ["Sn", "4a", 0.2341, 0.4258, 0.9847], ["Sn", "4a", 0.2393, 0.4433, 0.3231], ["Se", "4a", 0.0088, 0.1163, 0.9499], ["Se", "4a", 0.0151, 0.107, 0.7376], ["Se", "4a", 0.0253, 0.8751, 0.2298], ["Se", "4a", 0.0337, 0.8682, 0.4587], ["Se", "4a", 0.2358, 0.6323, 0.1588], ["Se", "4a", 0.2352, 0.6239, 0.9542], ["Se", "4a", 0.2411, 0.8596, 0.8506], ["Se", "4a", 0.2411, 0.6418, 0.3546]], "relaxed_in": "r²SCAN+rVV10", "starting_structure": "a measured one from the Crystallography Open Database"}, "notes_on_the_results": {"notes": ["Band gap (r²SCAN0): 2.88 eV, direct, at Γ. r²SCAN+rVV10's own gap is 1.53 eV, and direct."]}, "run_times": {"this_calculation": ["r²SCAN0 single point with band energies (56 atoms, 4 k-points, bands at 1 k-point): 5.0 min on 32 vCPUs (AMD EPYC)."]}}